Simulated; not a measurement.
{"formula": "CdTe", "space_group": "F-43m", "property": "the elastic constants, and the bulk, shear and Young's moduli", "method": {"name": "small strains, starting from the crystal as relaxed in MS2", "program": "VASP 6.6.1", "run_in": "MS2", "as_run": ["VASP strained the relaxed crystal, in MS2."], "in_general": "The cell is strained slightly along each independent direction, its atoms are relaxed, and the elastic constants are read from the stresses, in the ground state's own method and magnetic order. The moduli are Hill's means for a dense polycrystal at 0 K. They say how a perfect crystal gives at first, and nothing of when it yields or breaks. Our DFT code, VASP or ABINIT gives the forces and stresses, and our own scripts fit the constants to them. Outside our DFT code they also relax the atoms, and they correct VASP's stress for its cutoff."}, "notes": ["VASP strained the relaxed crystal, in MS2."], "values": {"bulk_modulus_in_GPa": 40, "shear_modulus_in_GPa": 14, "Young's_modulus_in_GPa": 38}, "structure": {"cell": {"a": 6.506}, "sites": [["Cd", "4a", 0, 0, 0], ["Te", "4c", 0.25, 0.25, 0.25]], "relaxed_in": "MS2", "starting_structure": "a measured one from the Crystallography Open Database"}, "notes_on_the_results": {"notes": ["Elastic constants in GPa (atoms relaxed under strains of about 1%): C₁₁ = 51.5, C₁₂ = 34.6, C₄₄ = 19.6.", "A polycrystal, by Hill's mean: bulk modulus 40.2 GPa, shear modulus 14.0 GPa, Young's modulus 37.6 GPa, Poisson's ratio 0.34."]}, "run_times": {"this_calculation": ["The learned potential PET-OMat, finite-difference Hessian to precondition DFT's relaxation, 2 runs (2 atoms): 10 s each on 4 vCPUs (Intel Xeon).", "VASP, MS2 relaxation in a fixed cell for the elastic constants, 2 runs (2 atoms, 9×9×9 k-mesh, 3 steps): 63 to 65 s each on 16 vCPUs (AMD EPYC).", "Together these used 35 vCPU-minutes."]}}